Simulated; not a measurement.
{"formula": "YFe2", "space_group": "Fd-3m", "property": "magnetic moments under pressure", "method": {"name": "r²SCAN, from cells of slightly less and more volume with the shape and atoms relaxed, at 0 K", "program": "dft", "known_error": "In our tests of r²SCAN on three strongly magnetic metals, the net moment's fall with pressure was within 12% of the measured one in two of them, but three times too small in YFe₂, and in 29 crystals whose d ln m/d ln V was 1 or more, another meta-GGA found no magnetic order in half, and typically differed by a factor of two in the rest."}, "notes": ["The remaining notes are on the crystal's structure and ground state.", "r²SCAN puts the magnetic metals Cr, Fe and Co too low in energy beside many of their compounds, so one that has been made can seem unstable, most of all where that element is among its competing phases.", "r²SCAN can give a metal moments that are too large, or that the real one lacks, and can choose the wrong order."], "caution": "Some of these results are doubtful; see the notes after them.", "structure": {"origin_choice": 2, "cell": {"a": 7.36}, "sites": [["Y", "8a", 0.125, 0.125, 0.125], ["Fe", "16d", 0.5, 0.5, 0.5]], "relaxed_in": "r²SCAN", "starting_structure": "a calculated one from the Materials Project"}, "values": {"log_moment_slope_with_log_volume": 0.88, "hydrostatic_bulk_modulus_GPa": 93.8}, "ground_state": {"method": "r²SCAN", "program": "dft", "energy_above_hull_meV_per_atom": 56, "magnetic_order": "ferrimagnetic"}, "notes_on_the_results": {"notes": ["With 2% less and more volume (steps of 0.02 in ln V), and the shape and atoms relaxed, in the same magnetic order, the pressure changes by +1.98 and −1.77 GPa, which is a bulk modulus of 93.8 GPa.", "The integral of the spin density's size, which is 2.22 μB per atom, changes by −1.73% when squeezed and by +1.77% when stretched, so d ln m/d ln V is 0.88. The net moment changes by −0.017 and +0.019 μB per formula unit.", "Its elastic constants didn't settle whether the structure is mechanically stable, and these results are for it with its symmetry kept."]}, "run_times": {"this_property": ["r²SCAN relaxation in a fixed cell, 3 runs (6 atoms, 1,024 k-points, spin-polarised, 1 step): 5 to 9 s each on 16 vCPUs (AMD EPYC), summing to 20 s."]}}